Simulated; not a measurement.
{"formula": "CsAlSiO4", "space_group": "Pna2_1", "property": "second-order optical susceptibility", "method": {"name": "r²SCAN perturbation theory to third order, for the electrons at low frequency with the ions held", "program": "The DFT code, with our own scripts for the figures over directions", "known_error": "In our tests on 17 crystals with gaps over 1.5 eV in r²SCAN, a main entry was typically 15% from the one measured with infrared light and at worst 3 times it, in NaNO₂, and small entries were far rougher."}, "notes": ["The response has local fields but no excitons, and keeps r²SCAN's own gap, which is about 5.4 eV on its k-mesh, though a mesh can miss the band edges.", "d is half of χ⁽²⁾, in Voigt's notation with x, y and z along a, b and c. Symmetry, and Kleinman's at low frequency, gives the entries that aren't listed, and all change sign in the inverted crystal.", "A powder's d is Kurtz and Perry's root mean square over orientations, which ignores phase matching. The largest d is a size, without its sign.", "Miller's ratio is the powder's d over the cube of the mean linear susceptibility.", "A direction in square brackets is a lattice vector's.", "The remaining notes are on the crystal's structure and ground state.", "The gap in r²SCAN is typically 20 to 30% too narrow, by our tests."], "structure": {"cell": {"a": 8.936, "b": 9.446, "c": 5.436}, "sites": [["Cs", "4a", -0.0007, 0.2017, 0], ["Al", "4a", 0.1834, 0.4158, 0.4912], ["Si", "4a", 0.1899, 0.5846, 0.991], ["O", "4a", 0.0098, 0.5883, 0.9908], ["O", "4a", 0.2476, 0.2438, 0.4552], ["O", "4a", 0.2517, 0.487, 0.766], ["O", "4a", 0.2519, 0.5192, 0.2484]], "relaxed_in": "r²SCAN", "starting_structure": "a calculated one from the Materials Project"}, "values": {"powder_d_pm_per_V": 0.19, "largest_d_with_pump_and_harmonic_polarised_alike_pm_per_V": 0.3, "light_polarised_for_that_d": "along [011]", "d_pm_per_V": {"d32": -0.29, "d33": 0.24, "d31": -0.01}, "refractive_indices_for_light_polarised": {"along a": 1.585, "along b": 1.585, "along c": 1.585}, "miller_ratio_pm_per_V": 0.056}, "measured": ["Measured on CsAlSiO4 (phase not stated): refractive index 1.574 (at 589 nm, optically isotropic).", "Measured on CsAlSiO4 (phase not stated): refractive index 1.574 (at 589 nm)."], "ground_state": {"method": "r²SCAN", "program": "dft", "energy_above_hull_meV_per_atom": 0, "magnetic_order": "none"}, "run_times": {"this_property": ["r²SCAN DFPT Raman tensors and χ⁽²⁾ with their ground state (28 atoms, 12 k-points, 36-point k-mesh for the density and further k-points of its own for the field's response): 2.6 min on 16 vCPUs (Intel Xeon)."]}}